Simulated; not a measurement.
{"material": "amorphous Sr₀.₈Al₀.₂O₁.₁ on GaN", "family": "amorphous insulators on GaN and silicon carbide", "design": {"channel": "GaN", "host": "Sr", "guest": "Al", "share": 0.2, "nitrogen": 0}, "what": "one cell of amorphous Sr₀.₈Al₀.₂O₁.₁", "formula": "Al10Sr40O55", "method": "Quenched from the melt with the learned potential PET-MAD, which also gave the vibrations, and relaxed with its cell in r²SCAN (our DFT code). The gap with vibrations is from one snapshot, so its difference from the gap at rest is noisy. A gap is at Γ. It passes over one filled level for every 20 anions, and up to as many empty ones that are spread over fewer than ten atoms. Our DFT code is version 0.2.0, and VASP is version 6.6.1, in our patched build r10. PET-MAD gives forces in two ways, as the gradient of its energy and by a quicker direct prediction, which needn't agree with it. This cell was quenched with the gradient, and the glasses in the method's own check against measurements with the direct forces. The optical permittivity is from r²SCAN in VASP.", "check_against_measurements": {"summary": "Barriers for holes were compared with 18 photoemission values from three groups, mostly of simple oxides on GaN. A change of insulator within one group's values was 0.63 eV off, against 1.03 eV for predicting no change, but among the metal oxides alone it was hardly better than predicting no change. Barriers for electrons failed the same check (1.6 eV off, no better than no change), and oxynitrides, the interface's own dipole and the other properties are unchecked.", "properties": {"barrier for holes": {"bar": "missed, with an error in a change of 0.63 eV, where 0.5 was allowed and predicting no change gives 1.03", "least_change_taken_as_resolved": "0.65 eV"}}, "failed": {"barrier for electrons": "an error in a change of 1.63 eV, against a bar of 0.50 and 1.60 for predicting no change"}}, "known_limit": "Against 12 measured cases on GaN and SiC, ten of this method's conduction edges were within about 0.8 eV, as often high as low. MgO's was about 3 eV too low, and that of an oxide of Al and Ti 1.5 eV too high. So a change in the barrier for electrons between insulators was no better than predicting none.", "caveats": ["By our own rule, a cell is partly crystallised if its cations' strongest Bragg peak is over half a perfect crystal's. Glassy ones have 0.15 to 0.4 of it, and some lie between.", "The hybrid's gaps of these glasses can miss those of real films by about 2 eV either way. Silica's is 9.9 eV against a measured 8.9 (Afanas'ev and Stesmans, 2000), and MgO's barriers on GaN are 2.3 eV for holes and 0.1 for electrons, against a measured 1.2 and 2.8 (Supardan and colleagues, 2019)."], "quench_ps": 13.8, "partly_crystallised": false, "density_g_cm3": 4.257, "optical_permittivity_zz": 3.203, "gap_ev": {"r2scan": 3.134, "hse06": 4.059, "dielectric_dependent_pbe0": 5.317, "dielectric_dependent_pbe0_with_vibrations": 4.997}, "cations": {"Al": {"anions_around": 4.0, "median_bond_angstrom": 1.779}, "Sr": {"anions_around": 5.65, "median_bond_angstrom": 2.55}}, "largest_force_left_ev_angstrom": 0.049, "structure_from_learned_potential": {"lattice_angstrom": [[12.336, 0.0, 0.0], [0.0, 12.336, 0.0], [0.0, 0.0, 12.336]], "sites_fractional": [["O", 0.2244, 0.4615, 0.1617], ["Sr", 0.212, 0.8615, 0.4359], ["O", 0.395, 0.4465, 0.9767], ["Sr", 0.6158, 0.0158, 0.7363], ["O", 0.8317, 0.3755, 0.2794], ["O", 0.273, 0.0781, 0.8737], ["Sr", 0.5967, 0.7314, 0.719], ["Sr", 0.6435, 0.3106, 0.6611], ["Sr", 0.7056, 0.7632, 0.2575], ["Sr", 0.1245, 0.2473, 0.8787], ["Al", 0.7134, 0.1036, 0.5122], ["Al", 0.2933, 0.7507, 0.986], ["Sr", 0.0793, 0.1034, 0.4045], ["O", 0.0687, 0.5326, 0.4213], ["O", 0.2842, 0.0805, 0.4859], ["Sr", 0.5555, 0.0601, 0.2312], ["Sr", 0.0623, 0.9252, 0.1602], ["O", 0.4587, 0.8935, 0.6964], ["O", 0.9209, 0.5687, 0.1909], ["Sr", 0.254, 0.5872, 0.3867], ["O", 0.6464, 0.9796, 0.5335], ["O", 0.3026, 0.4364, 0.5165], ["Sr", 0.1323, 0.6307, 0.1251], ["Al", 0.1087, 0.5878, 0.8669], ["Sr", 0.821, 0.3634, 0.4738], ["O", 0.1629, 0.59, 0.7346], ["O", 0.6846, 0.625, 0.8646], ["Sr", 0.9264, 0.158, 0.6758], ["O", 0.1104, 0.2878, 0.3829], ["Sr", 0.4795, 0.5529, 0.511], ["Sr", 0.3665, 0.2602, 0.557], ["Sr", 0.8262, 0.4966, 0.7487], ["O", 0.938, 0.8607, 0.7072], ["Sr", 0.0327, 0.4137, 0.2653], ["O", 0.2208, 0.2694, 0.7], ["O", 0.6712, 0.8725, 0.8543], ["O", 0.9989, 0.105, 0.842], ["O", 0.8329, 0.1325, 0.015], ["Sr", 0.5788, 0.7542, 0.9834], ["Sr", 0.5411, 0.4899, 0.8432], ["Sr", 0.3514, 0.8504, 0.1998], ["O", 0.94, 0.9276, 0.9845], ["Sr", 0.5959, 0.3367, 0.3011], ["Sr", 0.4276, 0.9552, 0.9037], ["O", 0.9644, 0.6046, 0.8593], ["Sr", 0.6774, 0.2363, 0.9659], ["O", 0.6804, 0.5341, 0.1773], ["Al", 0.843, 0.9784, 0.3315], ["O", 0.2249, 0.0171, 0.2721], ["O", 0.0713, 0.0969, 0.0505], ["Al", 0.8005, 0.514, 0.2538], ["O", 0.7348, 0.9919, 0.2398], ["O", 0.7548, 0.761, 0.0724], ["Sr", 0.9751, 0.6935, 0.362], ["O", 0.4025, 0.1826, 0.3064], ["O", 0.6276, 0.7091, 0.5036], ["O", 0.8365, 0.0625, 0.4498], ["O", 0.8447, 0.8397, 0.3614], ["O", 0.8226, 0.6527, 0.6061], ["O", 0.2546, 0.8858, 0.0306], ["Sr", 0.0141, 0.6694, 0.6422], ["O", 0.6405, 0.2227, 0.158], ["O", 0.0394, 0.8157, 0.514], ["O", 0.3397, 0.7253, 0.4883], ["Sr", 0.8516, 0.7919, 0.8675], ["O", 0.4257, 0.9544, 0.3472], ["Sr", 0.3182, 0.7429, 0.7051], ["Sr", 0.4602, 0.5356, 0.1437], ["Sr", 0.1074, 0.386, 0.553], ["Sr", 0.2539, 0.099, 0.082], ["O", 0.1698, 0.8764, 0.695], ["O", 0.1481, 0.7569, 0.2738], ["Al", 0.9537, 0.072, 0.9728], ["Sr", 0.2387, 0.0626, 0.6759], ["O", 0.5201, 0.9096, 0.0972], ["Al", 0.2607, 0.4187, 0.0256], ["O", 0.739, 0.1431, 0.6489], ["Al", 0.7288, 0.607, 0.5087], ["O", 0.4414, 0.4685, 0.3188], ["O", 0.7009, 0.3779, 0.8352], ["O", 0.1645, 0.701, 0.9411], ["Al", 0.0468, 0.9056, 0.6272], ["Sr", 0.4938, 0.8665, 0.5038], ["O", 0.5445, 0.1198, 0.8879], ["Sr", 0.8269, 0.1831, 0.2029], ["O", 0.1579, 0.4696, 0.9353], ["Sr", 0.2929, 0.3388, 0.3059], ["O", 0.3357, 0.6807, 0.1041], ["O", 0.0581, 0.0413, 0.5898], ["Sr", 0.3058, 0.4593, 0.7253], ["O", 0.4628, 0.3305, 0.7109], ["Sr", 0.8038, 0.5824, 0.0206], ["O", 0.6773, 0.479, 0.5506], ["O", 0.3969, 0.7574, 0.892], ["O", 0.9251, 0.357, 0.6339], ["Sr", 0.8063, 0.8558, 0.55], ["Sr", 0.7321, 0.957, 0.04], ["Al", 0.3361, 0.0654, 0.3546], ["O", 0.7885, 0.5856, 0.3785], ["O", 0.4566, 0.5941, 0.7008], ["O", 0.6638, 0.2259, 0.4532], ["Sr", 0.3959, 0.2379, 0.8715], ["O", 0.2566, 0.2778, 0.02], ["O", 0.9563, 0.0344, 0.2689], ["Sr", 0.1202, 0.928, 0.8819]]}, "structure_after_r2scan": {"lattice_angstrom": [[12.082, 0.692, -0.045], [0.692, 12.334, -0.229], [-0.045, -0.229, 12.229]], "sites_fractional": [["O", 0.2349, 0.4749, 0.1705], ["Sr", 0.1932, 0.8439, 0.4332], ["O", 0.392, 0.425, 0.9718], ["Sr", 0.6045, 0.0618, 0.7431], ["O", 0.8221, 0.392, 0.28], ["O", 0.2699, 0.0786, 0.8922], ["Sr", 0.5854, 0.7586, 0.7358], ["Sr", 0.6156, 0.3448, 0.6632], ["Sr", 0.6787, 0.8233, 0.2506], ["Sr", 0.1245, 0.2603, 0.8762], ["Al", 0.6874, 0.1288, 0.5118], ["Al", 0.3206, 0.7349, 0.9663], ["Sr", 0.095, 0.0927, 0.4073], ["O", 0.0649, 0.5337, 0.4365], ["O", 0.3086, 0.0339, 0.4796], ["Sr", 0.5433, 0.0928, 0.1922], ["Sr", 0.0665, 0.9122, 0.1606], ["O", 0.4511, 0.9432, 0.7064], ["O", 0.9269, 0.5647, 0.1889], ["Sr", 0.2523, 0.5671, 0.3764], ["O", 0.633, 0.0075, 0.5411], ["O", 0.303, 0.3739, 0.4769], ["Sr", 0.1104, 0.6247, 0.1075], ["Al", 0.122, 0.5753, 0.8578], ["Sr", 0.8426, 0.3207, 0.482], ["O", 0.175, 0.5516, 0.7246], ["O", 0.6926, 0.6361, 0.8574], ["Sr", 0.9244, 0.146, 0.6925], ["O", 0.0213, 0.2716, 0.395], ["Sr", 0.4908, 0.5789, 0.5032], ["Sr", 0.411, 0.2007, 0.5184], ["Sr", 0.8138, 0.5016, 0.7421], ["O", 0.9241, 0.9109, 0.7121], ["Sr", 0.0371, 0.4145, 0.2788], ["O", 0.2102, 0.2527, 0.7002], ["O", 0.6728, 0.8905, 0.8407], ["O", 0.0044, 0.1236, 0.8675], ["O", 0.8192, 0.1541, 0.0317], ["Sr", 0.599, 0.7397, 0.0064], ["Sr", 0.52, 0.5312, 0.8681], ["Sr", 0.3741, 0.8255, 0.1895], ["O", 0.9501, 0.944, 0.9865], ["Sr", 0.6248, 0.3733, 0.3358], ["Sr", 0.4385, 0.9504, 0.911], ["O", 0.9759, 0.6153, 0.8563], ["Sr", 0.6585, 0.2747, 0.9959], ["O", 0.6865, 0.5544, 0.1454], ["Al", 0.8287, 0.9958, 0.337], ["O", 0.231, 0.9693, 0.2716], ["O", 0.0445, 0.1141, 0.0994], ["Al", 0.7954, 0.5314, 0.2437], ["O", 0.7332, 0.0163, 0.2271], ["O", 0.7796, 0.7767, 0.066], ["Sr", 0.9557, 0.7037, 0.357], ["O", 0.3602, 0.1443, 0.2798], ["O", 0.6187, 0.7216, 0.5295], ["O", 0.8039, 0.1162, 0.4237], ["O", 0.8163, 0.8649, 0.3795], ["O", 0.8297, 0.6526, 0.5991], ["O", 0.2661, 0.8661, 0.0234], ["Sr", 0.0245, 0.6319, 0.6127], ["O", 0.5484, 0.2974, 0.1757], ["O", 0.028, 0.8021, 0.5254], ["O", 0.3258, 0.7089, 0.4988], ["Sr", 0.8642, 0.8062, 0.8626], ["O", 0.4662, 0.9311, 0.3253], ["Sr", 0.2993, 0.7023, 0.7015], ["Sr", 0.491, 0.5045, 0.1385], ["Sr", 0.1081, 0.3569, 0.5544], ["Sr", 0.2407, 0.1, 0.0992], ["O", 0.1695, 0.8646, 0.7027], ["O", 0.1361, 0.7353, 0.2675], ["Al", 0.9495, 0.0896, 0.9912], ["Sr", 0.2596, 0.0493, 0.6811], ["O", 0.5316, 0.9063, 0.0963], ["Al", 0.2614, 0.4155, 0.0341], ["O", 0.735, 0.1762, 0.6398], ["Al", 0.7315, 0.6162, 0.5016], ["O", 0.4537, 0.4985, 0.3259], ["O", 0.676, 0.3936, 0.844], ["O", 0.1979, 0.6786, 0.9224], ["Al", 0.0438, 0.9017, 0.632], ["Sr", 0.4868, 0.8912, 0.5159], ["O", 0.5567, 0.1165, 0.9534], ["Sr", 0.8815, 0.1852, 0.219], ["O", 0.1469, 0.467, 0.9503], ["Sr", 0.3593, 0.3331, 0.2709], ["O", 0.41, 0.6705, 0.0652], ["O", 0.0666, 0.0296, 0.5825], ["Sr", 0.3231, 0.4047, 0.6841], ["O", 0.4688, 0.242, 0.7062], ["Sr", 0.8301, 0.5905, 0.0088], ["O", 0.6928, 0.4838, 0.5264], ["O", 0.42, 0.7448, 0.8614], ["O", 0.9318, 0.3492, 0.6499], ["Sr", 0.7935, 0.8589, 0.5691], ["Sr", 0.7268, 0.9772, 0.0232], ["Al", 0.3442, 0.0222, 0.3403], ["O", 0.7697, 0.6203, 0.361], ["O", 0.4585, 0.5347, 0.6875], ["O", 0.5941, 0.239, 0.4646], ["Sr", 0.3977, 0.2284, 0.8922], ["O", 0.253, 0.2767, 0.0442], ["O", 0.9645, 0.0084, 0.2967], ["Sr", 0.1283, 0.9388, 0.8822]]}, "run_times": ["r²SCAN and HSE06 on the channel's crystal in our DFT code (4 atoms): 11 s on 16 vCPUs (Intel Xeon).", "melt and quench of the insulator on the channel with PET-MAD, 10 runs (282 atoms): 695 to 1,873 s each on 16 vCPUs (AMD EPYC, Intel Xeon).", "r²SCAN relaxation of the stack in our DFT code, 10 runs (372 atoms): 544 to 1,100 s each on 16 vCPUs (AMD EPYC, Intel Xeon).", "melt, quench and vibrations of the glass with PET-MAD, on its energy's gradient, 6 runs (105 atoms): 1,636 to 2,085 s each on 4 vCPUs (Intel Xeon).", "r²SCAN relaxation of the glass in our DFT code, 6 runs (105 atoms): 107 to 632 s each on 16 vCPUs (AMD EPYC, Intel Xeon).", "levels of the glass in our DFT code, once with HSE06 and twice with dielectric-dependent PBE0, 6 runs (105 atoms): 233 to 702 s each on 16 vCPUs (AMD EPYC, Intel Xeon)."]}